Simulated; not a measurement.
{"formula": "LiLa2VO6", "space_group": "P-1", "property": "elastic stiffness", "method": {"name": "r²SCAN, from the stresses under strains of about 1% with the atoms relaxed, at 0 K", "program": "dft", "known_error": "In our tests of r²SCAN on semiconductors and insulators without moments, the bulk modulus was typically 6% from the measured one (167 crystals), and the shear modulus 4%, mostly too high (57)."}, "notes": ["The constants are the independent ones, in Voigt's notation, with x along a and y in the plane of a and b.", "The first three moduli are a polycrystal's, as Hill's means of Reuss's and Voigt's bounds, and they give the sound speeds and the Debye temperature. The hydrostatic bulk modulus is a single crystal's, in the limit of zero pressure. The minimum conductivity is Cahill's estimate of what vibrations alone would carry in the same solid fully disordered, at high temperature, and isn't the crystal's.", "An elastically stable crystal can still have unstable vibrations.", "The remaining notes are on the crystal's structure and ground state.", "In a chromate or an alkali metal's vanadate, the gap in r²SCAN can be too wide, as four were by 15 to 23% in our tests."], "values": {"bulk_modulus_GPa": 103, "shear_modulus_GPa": 44.2, "young_modulus_GPa": 116, "poisson_ratio": 0.31, "elastically_stable": true, "elastic_constants_GPa": {"C11": 182, "C12": 62.4, "C13": 66.5, "C22": 189, "C23": 67.4, "C33": 183, "C44": 35.9, "C55": 34.1, "C66": 42.5, "C14": -2.2, "C15": 11.8, "C16": 11.7, "C24": -7.6, "C25": 0.9, "C26": 8.8, "C34": -3.8, "C35": 3.7, "C36": 6.6, "C45": 7.1, "C46": -2.9, "C56": 2.0}, "density_g_per_cm3": 5.13, "hydrostatic_bulk_modulus_GPa": 102, "bulk_modulus_bounds_GPa": [102, 105], "shear_modulus_bounds_GPa": [42.0, 46.4], "universal_anisotropy_index": 0.55, "bulk_over_shear_modulus": 2.34, "young_moduli_along_x_y_z_GPa": [145, 154, 147], "linear_compressibilities_along_x_y_z_per_TPa": [3.51, 3.16, 3.16], "longitudinal_sound_speed_km_per_s": 5.63, "transverse_sound_speed_km_per_s": 2.94, "mean_sound_speed_km_per_s": 3.28, "debye_temperature_K": 406, "minimum_lattice_thermal_conductivity_W_per_m_K": 1.1}, "structure": {"cell": {"a": 5.822, "b": 5.81, "c": 8.52, "alpha": 98.07, "beta": 100.77, "gamma": 92.75}, "sites": [["Li", "2i", 0.1648, 0.1644, 0.5003], ["La", "2i", 0.2098, 0.475, 0.8511], ["La", "2i", 0.2951, 0.0393, 0.1498], ["V", "2i", 0.2903, 0.6787, 0.4394], ["O", "2i", 0.0045, 0.7497, 0.9978], ["O", "2i", 0.0746, 0.8569, 0.3668], ["O", "2i", 0.1721, 0.4017, 0.3591], ["O", "2i", 0.3435, 0.7261, 0.6441], ["O", "2i", 0.4737, 0.2405, 0.6387], ["O", "2i", 0.4934, 0.248, 0.9929]], "relaxed_in": "r²SCAN", "starting_structure": "a measured one from the Crystallography Open Database"}, "ground_state": {"method": "r²SCAN", "program": "dft", "energy_above_hull_meV_per_atom": 0, "magnetic_order": "none"}, "run_times": {"this_property": ["r²SCAN relaxation in a fixed cell for the elastic constants, 13 runs (20 atoms, 72 k-points): from 16 s (3 steps) to 29 s (5 steps) on 16 vCPUs, summing to 4.6 min."]}}